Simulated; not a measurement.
{"formula": "Hf4VFe5", "space_group": "P4/mmm", "property": "electric field gradients and quadrupole couplings", "method": {"name": "r²SCAN", "program": "dft", "known_error": "In our tests on 74 crystals, none a known magnet or with a U, 83 quadrupole couplings lay typically 10% from the measured ones, but small ones can be far off, and in four salts with nearly degenerate d orbitals Fe's Mössbauer splittings were mostly 1.6 to 3 times too large."}, "notes": ["The gradients are for atoms at rest. Vzz is the tensor's principal value of largest size. A coupling is the size of eQVzz/h, for the isotope's tabulated quadrupole moment Q (Stone, IAEA, INDC(NDS)-0833, 2021). A site's number counts its element's sites in the structure's order.", "Spin–orbit coupling is left out, which can move the gradients at and beside Hf. In our tests it moved some heavy elements' by next to nothing, and Bi's in Bi₂Se₃ by over half.", "The gradients are those of the magnetic state, whose order, uneven filling of the orbitals or slight distortion can give a site a gradient or an asymmetry that the structure's symmetry forbids. Where it makes a site's atoms differ, the largest is given. An NQR line leaves out the hyperfine field of that order, which would split it.", "The remaining notes are on the crystal's structure and ground state.", "r²SCAN puts the magnetic metals Cr, Fe and Co too low in energy beside many of their compounds, so one that has been made can seem unstable, most of all where that element is among its competing phases.", "r²SCAN can give a metal moments that are too large, or that the real one lacks, and can choose the wrong order."], "structure": {"cell": {"a": 3.103, "c": 15.683}, "sites": [["Hf", "2g", 0, 0, 0.1985], ["Hf", "2g", 0, 0, 0.3994], ["V", "1a", 0, 0, 0], ["Fe", "1d", 0.5, 0.5, 0.5], ["Fe", "2h", 0.5, 0.5, 0.0883], ["Fe", "2h", 0.5, 0.5, 0.2987]], "relaxed_in": "r²SCAN", "starting_structure": "a guess, made by putting other elements into a known structure and scaling its cell"}, "values": {"sites": {"Hf1": {"Vzz_1e21_V_per_m2": -1.51, "asymmetry": 0.0, "isotope": "177Hf", "quadrupole_coupling_size_MHz": 123, "highest_NQR_line_MHz": 26.4}, "Hf2": {"Vzz_1e21_V_per_m2": -1.94, "asymmetry": 0.0, "isotope": "177Hf", "quadrupole_coupling_size_MHz": 158, "highest_NQR_line_MHz": 33.8}, "V": {"Vzz_1e21_V_per_m2": -0.65, "asymmetry": 0.0, "Vzz_axis": "along c", "isotope": "51V", "quadrupole_coupling_size_MHz": 0.82, "highest_NQR_line_MHz": 0.176}, "Fe1": {"Vzz_1e21_V_per_m2": -0.25, "asymmetry": 0.0}, "Fe2": {"Vzz_1e21_V_per_m2": -0.34, "asymmetry": 0.0}, "Fe3": {"Vzz_1e21_V_per_m2": 0.56, "asymmetry": 0.0}}}, "ground_state": {"method": "r²SCAN", "program": "dft", "energy_above_hull_meV_per_atom": 110, "magnetic_order": "ferrimagnetic"}, "notes_on_the_results": {"notes": ["By Löwdin's projections, V's d orbitals hold 3.88 electrons, and dxy + dx²−y² − (dxz + dyz)/2 − dz² is −0.04, with z along the axis of Vzz. These counts move charge from anions to cations, so they compare only between sites with like neighbours, and to about 0.03 electron. A positive imbalance makes Vzz more positive, but uneven p orbitals, which aren't counted, often outweigh it.", "At Hf1, Hf2, Fe1, Fe2 and Fe3, a coarser mesh of k-points may change the gradient by up to a quarter, or by 0.04 × 10²¹ V/m² where it is small."]}, "run_times": {"this_property": ["r²SCAN single point with electric field gradients, 2 runs (10 atoms, spin-polarised): 90 s (2,646 k-points) and 2.0 min (1,200 k-points) on 16 vCPUs.", "r²SCAN single point (10 atoms, 576 k-points, spin-polarised): 4.4 min on 4 vCPUs (Intel Xeon).", "Together these used 74 vCPU-minutes."]}}